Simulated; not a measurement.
{"formula": "C12H12ErNaO12", "space_group": "C222_1", "property": "band gap under pressure", "method": {"name": "r²SCAN+rVV10, from cells of slightly less and more volume with the shape and atoms relaxed, at 0 K", "program": "our DFT code", "known_error": "In our tests of r²SCAN on nine mostly stiff crystals without moments, the gap's dE/d ln V was on average 1.0 eV from the measured one and its dE/dP 7 meV per GPa, though a soft crystal's error per GPa can be many times that; none of those tests used our PAW files with 4f in the core."}, "notes": ["Its molecules, chains or layers are only weakly bound to one another, so the modulus, and any slope per GPa, is rough.", "With 4f held in the core, the band edges are those of the other electrons, and the real crystal may have a 4f level between them.", "The remaining notes are on the crystal's structure and ground state.", "Er is calculated as trivalent, with its 4f electrons held in the core, so their moment and levels are left out. Its PAW file is pslibrary's, regenerated with an added f projector that was set by agreement with VASP.", "The gap in r²SCAN+rVV10 is usually too narrow, but the 4f levels that are left out, above all Pr's and Tb's, can really lie inside a wide gap, and make the real one narrower still."], "caution": "Some of these results are doubtful; see the notes after them.", "values": {"gap_slope_with_pressure_meV_per_GPa": -103, "gap_slope_with_log_volume_eV": 3.93, "least_direct_gap_slope_with_log_volume_eV": 3.93, "hydrostatic_bulk_modulus_GPa": 38.3}, "structure": {"cell": {"a": 6.766, "b": 30.216, "c": 7.345}, "sites": [["Na", "4b", 0, 0.1425, 0.25], ["Er", "4b", 0, 0.6959, 0.25], ["H", "8c", 0.1208, 0.1036, 0.5956], ["H", "8c", 0.108, 0.0981, 0.9121], ["H", "8c", 0.1096, 0.3501, 0.387], ["H", "8c", 0.1837, 0.0524, 0.2435], ["H", "8c", 0.1838, 0.0299, 0.7612], ["H", "8c", 0.2234, 0.2923, 0.2288], ["C", "4b", 0, 0.4158, 0.25], ["C", "4b", 0, 0.4651, 0.25], ["C", "4b", 0, 0.5571, 0.25], ["C", "4b", 0, 0.6061, 0.25], ["C", "8c", 0.0919, 0.2872, 0.3126], ["C", "8c", 0.11, 0.2435, 0.4128], ["C", "8c", 0.1785, 0.4883, 0.2561], ["C", "8c", 0.179, 0.4659, 0.7458], ["O", "8c", 0.01, 0.1006, 0.5131], ["O", "8c", 0.0447, 0.2421, 0.5719], ["O", "8c", 0.0764, 0.321, 0.4462], ["O", "8c", 0.1595, 0.3954, 0.2854], ["O", "8c", 0.1617, 0.3727, 0.7565], ["O", "8c", 0.1859, 0.2109, 0.3307]], "relaxed_in": "r²SCAN+rVV10", "starting_structure": "a measured one from the Crystallography Open Database"}, "ground_state": {"method": "r²SCAN+rVV10", "program": "our DFT code", "energy_above_hull_meV_per_atom": 131, "band_gap_eV": 3.03, "magnetic_order_without_4f_moments": "none"}, "notes_on_the_results": {"notes": ["With 2% less and more volume (steps of 0.02 in ln V), and the shape and atoms relaxed, the pressure changes by +0.81 and −0.72 GPa, which is a bulk modulus of 38.3 GPa. Each 1% of volume changes a by 0.43%, b by 0.11% and c by 0.46%.", "The r²SCAN+rVV10 gap changes by −80 meV when squeezed and by +77 meV when stretched, so dE/d ln V is 3.93 eV and dE/dP is −102.8 meV per GPa.", "The gap stays direct, so the least direct gap has nearly the same slope.", "Its elastic constants didn't settle whether the structure is mechanically stable, and these results are for it with its symmetry kept."]}, "run_times": {"this_property": ["Our DFT code, r²SCAN+rVV10 relaxation in a fixed cell, 6 runs (76 atoms, 60 k-points): from 27 s (1 step) to 1.9 min (10 steps) on 16 vCPUs, summing to 7.5 min.", "Our DFT code, r²SCAN+rVV10 single point with band energies, 3 runs (76 atoms, bands at 24 k-points): from 20 s (20 k-points) to 26 s (15 k-points) on 16 vCPUs (AMD EPYC), summing to 66 s.", "Together these used 2.3 vCPU-hours."]}}